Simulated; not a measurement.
{"formula": "MgZr2Cu6", "space_group": "P6/mmm", "property": "relaxed structure and formation energy", "method": {"name": "r²SCAN", "program": "dft", "known_error": "On alloys and other crystals with few anions or none in our tests, it missed measured formation enthalpies by 0.05 eV per atom and volumes by 1.5% on average. Its competing phases and elements may have used any of our builds. Put on one zero, their energies agreed within 0.13 meV per atom in nine of ten, but about one magnetic run in fifty ended in another state."}, "notes": ["A learned potential took the relaxation's first steps, and DFT finished it. No distortion of lower symmetry was looked for, except any that an order of spins or orbitals brings, so the crystal may be unstable against one.", "The hull is built from a list of measured and predicted phases of these elements, in the same method. Most of those were relaxed by a learned potential and then loosely by DFT, which in a few left the potential's cell as it was.", "In our tests the cohesive energies of 22 transition metals missed by 0.4 eV per atom on average, and a compound carries its elements' errors in proportion.", "The states at the Fermi level are averaged over about 0.1 eV.", "The formation energy is relative to hcp Mg, ω-Zr (lower in r²SCAN than its usual form) and fcc Cu.", "Our list of phases has no other structure of this formula, so none was compared."], "values": {"formation_energy_eV_per_atom": -0.068, "energy_above_hull_meV_per_atom": 109, "cohesive_energy_eV_per_atom": 4.12, "band_gap_eV": 0.0, "states_at_fermi_level_per_eV_per_atom": 0.55, "unenhanced_sommerfeld_coefficient_mJ_per_K2_per_mol_of_atoms": 1.29, "density_g_per_cm3": 7.29, "volume_Å3_per_atom": 14.88, "magnetic_order": "none", "dimensions_of_bonding": 3, "is_polar": false, "nearest_neighbours_Å": {"Cu–Cu": 2.44, "Mg–Cu": 2.82, "Zr–Zr": 2.82}, "neighbours": {"Mg": "12 Cu at 2.82 Å and 2 Mg at 2.82 Å", "Zr": "2 Zr at 2.82 Å and 12 Cu at 2.86 Å", "Cu": "5 Cu (2 at 2.44, 1 at 2.53 and 2 at 2.82 Å), 2 Mg at 2.82 Å and 4 Zr at 2.86 Å"}, "lowest_mixture_of_other_formulas": [{"formula": "Zr14Cu51", "space_group": "P-6", "share_of_atoms": 0.556, "formation_energy_eV_per_atom": -0.176, "structure_is_from": "the Materials Project"}, {"formula": "MgZrCu2", "space_group": "Fm-3m", "share_of_atoms": 0.393, "formation_energy_eV_per_atom": -0.182, "structure_is_by_analogy": true}, {"formula": "Mg3ZrCu8", "space_group": "P3m1", "share_of_atoms": 0.051, "formation_energy_eV_per_atom": -0.141, "structure_is_from": "Alexandria"}], "energy_above_that_mixture_meV_per_atom": 109}, "structure": {"cell": {"a": 7.405, "c": 2.82}, "sites": [["Mg", "1a", 0, 0, 0], ["Zr", "2c", "1/3", "2/3", 0], ["Cu", "6k", 0.3294, 0, 0.5]], "relaxed_in": "r²SCAN", "before_relaxation": {"source": "a calculated one from the Alexandria database", "space_group": "P6/mmm", "cell": {"a": 7.481, "c": 2.854}, "sites": [["Mg", "1a", 0, 0, 0], ["Zr", "2c", "1/3", "2/3", 0], ["Cu", "6k", 0.3296, 0, 0.5]]}}, "notes_on_the_results": {"notes": ["No lower state came from starting with parallel or opposed spins. The first, coarse run had moments, which died in the relaxation."]}, "run_times": {"relaxation_and_ground_state": ["The learned potential PET-MAD, first guess at the structure, which DFT may not use (9 atoms): 12 s on 4 vCPUs (AMD EPYC).", "r²SCAN single point, 11 runs: from 10 s (9 atoms, 350 k-points, light settings) to 26 s (18 atoms, 175 k-points, spin-polarised, light settings) on 4 vCPUs, summing to 3.4 min.", "r²SCAN single point (18 atoms, 234 k-points, spin-polarised, light settings): 18 s on 16 vCPUs (AMD EPYC).", "r²SCAN relaxation, 2 runs (9 atoms, 325 k-points, spin-polarised, 6 steps): 13 to 17 s each on 16 vCPUs.", "r²SCAN single point with band energies (9 atoms, 378 k-points, bands at 164 k-points): 33 s on 4 vCPUs (Intel Xeon).", "Together these used 29 vCPU-minutes."]}}